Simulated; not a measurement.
{"formula": "YZrNi2", "space_group": "Amm2", "property": "Bader charges", "method": {"name": "r²SCAN, with Bader's analysis of the density", "program": "our DFT code", "known_error": "In our tests on over 100 crystals, our DFT code's and VASP's mean charges of an element differed by 0.01 e in the median, and by about 0.3 e at most, in perchlorates, where our DFT code's match a calculation with all the electrons."}, "notes": ["A Bader charge is not an oxidation state: in a salt it's usually smaller, and in an alloy it also counts how the atoms share the space.", "Our own script averages the atoms' charges, and gives any maximum of the density on a bond between two like atoms of a non-metal or metalloid to those atoms.", "Electrons between the atoms, as in an electride, count as an atom's unless the density has a maximum there."], "values": {"mean_charges_e": {"Y": 1.51, "Zr": 1.33, "Ni": -1.42}, "mean_basin_volumes_Å3": {"Y": 15.3, "Zr": 16.5, "Ni": 20.3}}, "structure": {"cell": {"a": 4.223, "b": 3.462, "c": 9.902}, "sites": [["Y", "2a", 0, 0, 0], ["Zr", "2b", 0.5, 0, 0.2759], ["Ni", "2a", 0, 0, 0.7243], ["Ni", "2b", 0.5, 0, 0.5718]], "relaxed_in": "r²SCAN", "starting_structure": "a calculated one from the Alexandria database"}, "ground_state": {"method": "r²SCAN", "program": "our DFT code", "energy_above_hull_meV_per_atom": 53, "magnetic_order": "none"}, "notes_on_the_results": {"notes": ["The remaining notes are on the crystal's structure and ground state.", "Another structure of this formula, one from Alexandria in space group P2_1/m, lies 46 meV per atom below the crystal."]}, "run_times": {"this_property": ["Our DFT code, r²SCAN single point with Bader charges (4 atoms, 3,000 k-points): 64 s on 4 vCPUs (Intel Xeon)."]}}